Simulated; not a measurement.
{"title": "Solution and diffusion of F in amorphous Al₆₀Ti₄₀", "host": "amorphous Al₆₀Ti₄₀", "guest": "F", "method": "Plane-wave PAW DFT in VASP 6.6.1, as means over periodic cells of 100 to 120 atoms that learned potentials quenched. The learned potential PET-MAD-S 1.6 mapped the guest's sites and hops. r²SCAN chose among them, and relaxed the lowest site and the highest saddle. PBEsol and RPBE are single points on those structures, scaled to their own volumes of the host, and may themselves prefer others. The searches, relaxations and vibrations used 400 eV, the k-point (¼, ¼, ¼), Gaussian smearing of 0.15 eV and, for most elements, cheaper PAW files. The final single points used 500 eV, a shifted 2×2×2 mesh and smearing of 0.1 eV, extrapolated to none, with the files F_GW_new, Al, Ti_sv. Atoms were moved without spin. r²SCAN's final run was repeated from starting moments for the glass alone, and for another structure if that or a rough test of its own gained over 0.01 eV. The lower counts, and the other methods have no spin. r²SCAN favours moments, so a few μB in a cell needn't mean that the real glass is magnetic. The potential's own forces on the glass alone were subtracted from it, and we added weak springs against the glass's rearrangements, which it puts too low. Sites and tops were ranked by DFT's single points, less the potential's estimate of their further relaxation, and it also chose the steps of DFT's relaxations. The highest saddle was converged on DFT's forces, has a negative curvature along its mode, and was relaxed to both sides. The energies of the other sites and tops are r²SCAN's single points at structures that the potential relaxed, and so are too high, and can lie over the converged saddle. The chain's neighbours and jumps are all the potential's, and its sample of places is spread evenly over the potential's ranking.", "lab_check": "This sort of case hasn't been checked against measurements. For H in metallic glasses, the same calculation mostly gave barriers that were too high, by 30 to 80%, and too low a D.", "known_errors": "Six cells with H, O or F were repeated in r²SCAN in four ways: on a 3×3×3 mesh, at 600 eV with more exact PAW files, relaxed on the final settings, and in a second program (our DFT code). The activation energy of diffusion moved by at most 0.08 eV or 6%, and the solution energy by at most 0.03 eV or 14% for H, and 0.11 eV or 3% for O and F. The search can err by more. A harder map, from another seed, changed neither energy in three cells with H. In six with O or F it left the solution energy alone, and changed the activation energy by −7 to +3%, or once by −13% through a fall of the glass's own. In three with Cl it moved the solution energy by −0.9 to +0.2 eV (up to 70%), and the activation energy by −8 to +39%. Relaxing four more sites in DFT gave a lower total energy in 2 of 12 cells with O or F, by 8 and 24% of the activation energy, perhaps through falls of the glass's own. No other guest had these tests. They came before a further search, with the guest in each host atom's place, which a cell names if it had it. Between the cells of one glass, the activation energy of diffusion has a standard deviation of about 15%. The solution energy's is 0.06 eV for H in alloys and 0.2 eV in nitrides and carbides (of a typical 0.4 eV), 0.2 to 0.3 eV for N, O and F (about 10%), 0.3 to 0.4 eV for B, C and Cl (35 to 50%), and 0.2, 0.45 and 0.7 eV for He, S and Ar (about 20%). Br's is 0.7 eV, as large as its typical value. A smaller difference between two hosts may be chance.", "the_host": {"cells": "3 periodic cells with no surface, chosen from four or five for a low energy and no strong Bragg peak, though so small a cell can be partly ordered or demixed. Learned potentials quenched them from the melt (PET-MAD-S 1.6 at about 60 and 700 K/ps). The learned PET-MAD-S 1.6 annealed each briefly and kept whichever of 630 or more local disturbances, swaps of unlike atoms among them, lowered it, and r²SCAN relaxed it to about zero stress, in our DFT code, which also gave its density and modulus. Such a glass can still settle further, and a deposited film can be more porous, less pure or crystalline.", "atoms_in_a_cell": {"Al": 60, "Ti": 40}, "density_g_cm3": 3.57, "rough_bulk_modulus_GPa": 110.0}, "definitions": "The guest is one added, neutral atom in a cell of fixed size. No atom is taken out, so a slow reaction with the film could end lower. Its solution energy is that of the lowest site found, over the glass and one atom's share of F₂ gas, in the same method. The activation energy of permeation is that of the highest saddle on the lowest chain of hops found that repeats without end, in whichever direction is easiest, from the same zero, and can be negative. That of diffusion is the difference of the two. Both are for a dilute guest that has found the lowest site, with no pores, surfaces or other guests, and none of the three includes vibrations. A chain restores the glass once in each period, so any easier way that leaves it changed, as by trading places with its atoms, is missed. Sites at which the potential shows that the glass has had a fall of its own aren't used. Where DFT still finds that the glass's moves at the site or the saddle lower it without the guest, that energy counts from the lower glass. The guest's own damage can hide such a fall, and none is taken out of the total energies of the chain and the other places. Vibrations are the guest's own, harmonic, with the host held, and at the saddle the two highest count. All three can be real there, since the unstable mode also moves the host. A zero-point term is to be added to its energy. D can be off by several orders of magnitude, and by most when cold. It's the chain's mean squared jump times the quantum harmonic rate from the lowest site over the highest saddle, with no tunnelling, no other sites filled and no other saddles. Its mean over the cells is geometric. A partial volume comes from the rise in pressure and the host's rough bulk modulus, and so does the estimated change at a relaxed volume, which isn't included in any value. Neighbours are at most 15% farther than the nearest atom, or 28% once each distance is divided by the sum of the two covalent radii. atoms_near gives the x, y and z from the guest, in Å, of the atoms within 3.4 Å. Charges are Bader's.", "means_over_the_cells": {"solution_energy_eV": {"r²SCAN": -3.76, "PBEsol": -3.5, "RPBE": -3.06}, "activation_energy_of_permeation_eV": {"r²SCAN": -2.21, "PBEsol": -2.03, "RPBE": -1.71}, "activation_energy_of_diffusion_eV": {"r²SCAN": 1.55, "PBEsol": 1.47, "RPBE": 1.35}, "zero-point_terms_eV": {"r²SCAN": {"solution_energy": 0.03, "activation_energy_of_permeation": 0.0, "activation_energy_of_diffusion": -0.03}}, "log10_of_D_in_m²_per_s": {"25 °C": {"r²SCAN": -32.3, "PBEsol": -31.0, "RPBE": -29.0, "spread": 3.3}, "100 °C": {"r²SCAN": -27.1, "PBEsol": -26.0, "RPBE": -24.5, "spread": 2.7}, "400 °C": {"r²SCAN": -17.8, "PBEsol": -17.2, "RPBE": -16.3, "spread": 1.5}}, "log10_of_the_ideal_gas's_pressure_in_bar_that_half_fills_the_lowest_site": {"25 °C": {"r²SCAN": -117.5, "PBEsol": -108.8, "RPBE": -94.0, "spread": 23.6}, "100 °C": {"r²SCAN": -92.1, "PBEsol": -85.1, "RPBE": -73.3, "spread": 18.8}, "400 °C": {"r²SCAN": -47.2, "PBEsol": -43.3, "RPBE": -36.7, "spread": 10.4}}}, "methods_agree_on_the_sign_of": {"solution_energy": true, "activation_energy_of_permeation": true}, "methods'_spread_as_a_%_of_the_activation_energy_of_diffusion": 13, "by_cell": {"cell 1": {"search": "On the potential, 220 starts, 100 shakes of the lower sites and 352 rough paths gave sites at 142 places over 1 Å apart, and 51 saddles. No saddles were found to join 1 of the paths that were refined, which count by their highest points. In its further search for the lowest site, 500 starts had the guest in a host atom's place, and that atom in a hole beside it.", "solution_energy_eV": {"r²SCAN": -3.83, "PBEsol": -3.53, "RPBE": -3.1}, "activation_energy_of_permeation_eV": {"r²SCAN": -2.26, "PBEsol": -2.06, "RPBE": -1.74}, "activation_energy_of_diffusion_eV": {"r²SCAN": 1.58, "PBEsol": 1.47, "RPBE": 1.37}, "r²SCAN": {"lowest_site": {"neighbours_Å": "Ti 2.00, Ti 2.03, Ti 2.06, Ti 2.08", "charge_e": -0.87, "cell's_moment_μB": {"with_the_guest": 6.24, "glass_alone": 6.21}, "wavenumbers_per_cm": "297, 344, 496", "partial_volume_Å³": 7.9, "estimated_change_at_a_relaxed_volume_eV": -0.02, "host's_largest_move_Å": "Ti 0.53", "without_the_guest": "the glass relaxes back", "atoms_near": "Ti -0.02 1.87 -0.71; Ti 0.27 -1.97 0.40; Ti 1.26 0.44 1.58; Ti -1.97 0.01 0.66; Al 1.76 -1.41 -2.05; Al -0.88 2.19 2.06; Ti -0.70 -0.63 -3.11; Al -2.06 -2.35 -0.99; Ti 3.11 0.70 -0.99"}, "highest_saddle": {"neighbours_Å": "Al 1.91, Al 1.99, Ti 2.09", "charge_e": -1.03, "cell's_moment_μB": {"with_the_guest": 7.22, "glass_alone": 6.21}, "wavenumbers_per_cm": "81, 248, 288", "partial_volume_Å³": 9.7, "estimated_change_at_a_relaxed_volume_eV": -0.03, "host's_largest_move_Å": "Al 0.32", "without_the_guest": "the glass relaxes back", "atoms_near": "Al 1.09 -1.57 -0.17; Al -0.29 1.54 1.23; Ti -1.79 -1.05 0.26; Al -1.28 1.79 -1.52; Al 2.35 0.39 1.40; Ti 0.13 -1.00 2.63; Al 1.22 2.68 -0.50; Ti 0.98 0.40 -2.83; Al 3.14 0.14 -1.25"}, "total_energies_over_the_lowest_site's_on_the_searches'_settings_eV": {"an_even_sample_of_the_places": [["2 Al, 2 Ti", 0.83], ["2 Al, 2 Ti", 0.86], ["4 Ti", 1.23], ["1 Al, 3 Ti", 1.11], ["1 Al, 3 Ti", 1.23], ["1 Al, 3 Ti", 1.31], ["2 Al, 1 Ti", 1.67], ["2 Al, 1 Ti", 1.87], ["1 Al, 2 Ti", 1.88], ["2 Al, 2 Ti", 2.27]], "one_period_of_the_chain": [{"from": "1 Al, 4 Ti", "site_eV": 0.91, "jump_Å": 2.3, "through": "2 Al, 1 Ti", "converged_saddle_eV": 1.63}, {"from": "2 Al, 2 Ti", "site_eV": 1.58, "jump_Å": 1.0, "saddle": "none on the potential"}, {"from": "1 Al, 3 Ti", "site_eV": 1.23, "jump_Å": 1.4, "through": "3 Ti", "top_eV": 1.51}, {"from": "3 Ti", "site_eV": 1.6, "jump_Å": 2.0, "through": "1 Al, 2 Ti", "top_eV": 1.71}, {"from": "2 Al, 2 Ti", "site_eV": 0.86, "jump_Å": 1.3, "through": "1 Al, 1 Ti", "top_eV": 1.14}, {"from": "1 Al, 2 Ti", "site_eV": 1.0, "jump_Å": 1.7, "through": "2 Al, 2 Ti", "top_eV": 1.44}, {"from": "2 Al, 3 Ti", "site_eV": 1.3, "jump_Å": 3.2, "through": "2 Al, 1 Ti", "top_eV": 1.5}, {"from": "4 Ti", "site_eV": 0.25, "jump_Å": 0.0, "saddle": "none on the potential"}, {"from": "4 Ti", "site_eV": 0.29, "jump_Å": 1.3, "through": "3 Ti", "top_eV": 0.49}, {"from": "4 Ti", "site_eV": 0.22, "jump_Å": 1.4, "through": "4 Ti", "top_eV": 0.49}, {"from": "4 Ti", "site_eV": 0.15, "jump_Å": 2.7, "through": "3 Ti", "rough_path's_top_eV": 0.53}, {"from": "4 Ti", "site_eV": 0.32, "jump_Å": 2.3, "through": "1 Al, 3 Ti", "top_eV": 1.69}, {"from": "2 Al, 4 Ti", "site_eV": 1.02, "jump_Å": 2.0, "through": "1 Al, 4 Ti", "top_eV": 1.34}, {"from": "1 Al, 3 Ti", "site_eV": 1.11, "jump_Å": 1.8, "through": "1 Al, 2 Ti", "top_eV": 1.37}, {"from": "1 Al, 3 Ti", "site_eV": 1.01, "jump_Å": 2.3, "through": "2 Al, 2 Ti", "top_eV": 1.21}, {"from": "2 Al, 1 Ti", "site_eV": 0.75, "jump_Å": 1.4, "through": "1 Al, 1 Ti", "top_eV": 0.85}, {"from": "2 Al, 1 Ti", "site_eV": 0.72, "jump_Å": 0.7, "through": "1 Al, 1 Ti", "top_eV": 0.76}, {"from": "2 Al, 1 Ti", "site_eV": 0.75, "jump_Å": 2.0, "through": "1 Al, 1 Ti", "top_eV": 1.12}, {"from": "1 Al, 3 Ti", "site_eV": 0.79, "jump_Å": 1.0, "through": "1 Al, 4 Ti", "top_eV": 1.0}]}}}, "cell 2": {"search": "On the potential, 220 starts, 100 shakes of the lower sites and 410 rough paths gave sites at 142 places over 1 Å apart, and 65 saddles. No saddles were found to join 4 of the paths that were refined, which count by their highest points. In its further search for the lowest site, 500 starts had the guest in a host atom's place, and that atom in a hole beside it.", "solution_energy_eV": {"r²SCAN": -3.75, "PBEsol": -3.49, "RPBE": -3.03}, "activation_energy_of_permeation_eV": {"r²SCAN": -2.35, "PBEsol": -2.13, "RPBE": -1.88}, "activation_energy_of_diffusion_eV": {"r²SCAN": 1.4, "PBEsol": 1.36, "RPBE": 1.16}, "r²SCAN": {"lowest_site": {"neighbours_Å": "Ti 2.05, Ti 2.05, Ti 2.08, Ti 2.12", "charge_e": -0.87, "cell's_moment_μB": {"with_the_guest": 4.25, "glass_alone": 5.43}, "wavenumbers_per_cm": "327, 339, 424", "partial_volume_Å³": 7.9, "estimated_change_at_a_relaxed_volume_eV": -0.01, "host's_largest_move_Å": "Al 0.40", "without_the_guest": "the glass relaxes back", "atoms_near": "Ti 1.32 -1.14 1.08; Ti -0.76 -1.61 -1.02; Ti -1.54 -0.20 1.39; Ti 0.86 1.89 0.42; Al -1.66 1.94 -1.04; Al 1.44 0.64 -2.36; Al 0.43 1.18 2.91; Al 3.27 0.30 -0.61"}, "highest_saddle": {"neighbours_Å": "Al 1.84, Ti 2.12, Al 2.20", "cell's_moment_μB": {"with_the_guest": 5.2, "glass_alone": 5.43}, "wavenumbers_per_cm": "166i, 183, 355", "partial_volume_Å³": 12.1, "estimated_change_at_a_relaxed_volume_eV": -0.03, "host's_largest_move_Å": "Al 0.74", "without_the_guest": "the glass relaxes back", "atoms_near": "Al 0.41 0.19 1.78; Ti -1.64 0.72 -1.13; Al 0.87 -0.34 -1.98; Al -0.85 -2.45 -0.93; Ti -2.13 -0.93 1.71; Ti 3.02 -0.17 0.02; Al 0.14 2.93 -1.40; Al -2.33 1.99 1.08; Ti 0.20 2.97 1.50"}, "total_energies_over_the_lowest_site's_on_the_searches'_settings_eV": {"an_even_sample_of_the_places": [["3 Ti", 0.61], ["1 Al, 3 Ti", 0.79], ["1 Al, 2 Ti", 1.02], ["1 Al, 3 Ti", 1.27], ["1 Al, 4 Ti", 1.42], ["2 Al, 2 Ti", 1.34], ["2 Al, 2 Ti", 1.57], ["2 Al, 2 Ti", 1.58], ["1 Al, 3 Ti", 1.67], ["2 Al, 3 Ti", 1.9]], "one_period_of_the_chain": [{"from": "2 Al, 2 Ti", "site_eV": 0.98, "jump_Å": 2.4, "through": "1 Al, 1 Ti", "converged_saddle_eV": 1.49}, {"from": "2 Al, 3 Ti", "site_eV": 1.05, "jump_Å": 1.5, "through": "3 Al, 2 Ti", "top_eV": 1.11}, {"from": "1 Al, 2 Ti", "site_eV": 0.71, "jump_Å": 0.2, "through": "1 Al, 2 Ti", "top_eV": 0.8}, {"from": "1 Al, 2 Ti", "site_eV": 0.72, "jump_Å": 1.8, "through": "1 Al, 1 Ti", "top_eV": 0.83}, {"from": "1 Al, 2 Ti", "site_eV": 0.35, "jump_Å": 0.8, "through": "1 Al, 2 Ti", "top_eV": 0.82}, {"from": "1 Al, 3 Ti", "site_eV": 0.48, "jump_Å": 2.7, "through": "1 Al, 2 Ti", "top_eV": 0.85}, {"from": "1 Al, 3 Ti", "site_eV": 0.48, "jump_Å": 1.8, "through": "2 Ti", "top_eV": 0.76}, {"from": "1 Al, 3 Ti", "site_eV": 0.47, "jump_Å": 2.7, "through": "1 Al, 2 Ti", "top_eV": 0.97}, {"from": "1 Al, 2 Ti", "site_eV": 0.93, "jump_Å": 1.8, "through": "1 Al, 2 Ti", "top_eV": 1.34}, {"from": "1 Al, 2 Ti", "site_eV": 0.69, "jump_Å": 2.1, "through": "2 Al, 1 Ti", "top_eV": 1.16}, {"from": "2 Al, 2 Ti", "site_eV": 1.16, "jump_Å": 1.0, "through": "2 Al, 3 Ti", "top_eV": 1.31}, {"from": "2 Al, 2 Ti", "site_eV": 1.34, "jump_Å": 1.8, "through": "1 Al, 2 Ti", "top_eV": 1.48}]}}}, "cell 3": {"search": "On the potential, 220 starts, 100 shakes of the lower sites and 361 rough paths gave sites at 138 places over 1 Å apart, and 44 saddles. No saddles were found to join 4 of the paths that were refined, which count by their highest points. In its further search for the lowest site, 500 starts had the guest in a host atom's place, and that atom in a hole beside it.", "solution_energy_eV": {"r²SCAN": -3.7, "PBEsol": -3.49, "RPBE": -3.05}, "activation_energy_of_permeation_eV": {"r²SCAN": -2.03, "PBEsol": -1.91, "RPBE": -1.51}, "activation_energy_of_diffusion_eV": {"r²SCAN": 1.67, "PBEsol": 1.59, "RPBE": 1.54}, "r²SCAN": {"lowest_site": {"neighbours_Å": "Ti 2.05, Ti 2.05, Ti 2.11, Ti 2.14", "charge_e": -0.88, "cell's_moment_μB": {"with_the_guest": 5.41, "glass_alone": 5.04}, "wavenumbers_per_cm": "237, 340, 394", "partial_volume_Å³": 8.7, "estimated_change_at_a_relaxed_volume_eV": -0.02, "host's_largest_move_Å": "Al 0.51", "without_the_guest": "the glass relaxes back", "atoms_near": "Ti -0.19 -1.72 1.10; Ti 1.77 -0.59 -0.85; Ti -0.55 1.61 -1.26; Ti 0.41 1.43 1.54; Al -2.35 0.45 1.30; Al -1.84 -1.52 -1.92; Al -0.02 -0.23 -3.25; Al 2.48 -0.54 2.08"}, "highest_saddle": {"neighbours_Å": "Al 2.01, Al 2.04, Ti 2.06, Ti 2.26, Ti 2.30", "charge_e": -1.02, "cell's_moment_μB": {"with_the_guest": 4.38, "glass_alone": 5.04}, "wavenumbers_per_cm": "181, 192, 326", "partial_volume_Å³": 7.8, "estimated_change_at_a_relaxed_volume_eV": -0.02, "host's_largest_move_Å": "Al 0.51", "without_the_guest": "the glass relaxes back", "atoms_near": "Al -1.92 0.51 -0.28; Al 0.62 -1.93 0.13; Ti 1.83 0.87 -0.37; Ti -0.01 -0.25 -2.24; Ti -0.80 -0.31 2.14; Al -0.02 2.25 1.63; Al 2.60 -1.18 1.51; Ti -1.97 -2.63 0.29"}, "total_energies_over_the_lowest_site's_on_the_searches'_settings_eV": {"an_even_sample_of_the_places": [["1 Al, 3 Ti", 0.6], ["1 Al, 3 Ti", 0.92], ["1 Al, 3 Ti", 1.02], ["1 Al, 3 Ti", 1.05], ["1 Al, 2 Ti", 1.11], ["1 Al, 3 Ti", 1.5], ["1 Al, 1 Ti", 1.61], ["1 Al, 3 Ti", 1.57], ["3 Al, 1 Ti", 1.69], ["1 Al, 3 Ti", 2.15]], "one_period_of_the_chain": [{"from": "1 Al, 3 Ti", "site_eV": 1.5, "jump_Å": 2.7, "through": "2 Al, 3 Ti", "converged_saddle_eV": 1.71}, {"from": "1 Al, 2 Ti", "site_eV": 1.45, "jump_Å": 1.7, "through": "2 Al, 3 Ti", "top_eV": 1.5}, {"from": "1 Al, 3 Ti", "site_eV": 0.91, "jump_Å": 1.9, "through": "1 Al, 2 Ti", "top_eV": 1.57}, {"from": "1 Al, 3 Ti", "site_eV": 1.31, "jump_Å": 0.0, "saddle": "none on the potential"}, {"from": "1 Al, 3 Ti", "site_eV": 1.28, "jump_Å": 1.1, "through": "1 Al, 3 Ti", "top_eV": 1.37}, {"from": "1 Al, 3 Ti", "site_eV": 1.29, "jump_Å": 1.5, "through": "1 Al, 3 Ti", "top_eV": 1.3}, {"from": "4 Ti", "site_eV": 0.37, "jump_Å": 1.3, "through": "1 Al, 3 Ti", "top_eV": 1.3}, {"from": "1 Al, 4 Ti", "site_eV": 1.25, "jump_Å": 1.7, "through": "1 Al, 2 Ti", "top_eV": 1.36}, {"from": "1 Al, 3 Ti", "site_eV": 1.11, "jump_Å": 1.5, "through": "1 Al, 2 Ti", "top_eV": 1.23}, {"from": "3 Ti", "site_eV": 0.94, "jump_Å": 1.6, "through": "1 Al, 2 Ti", "top_eV": 1.55}, {"from": "1 Al, 3 Ti", "site_eV": 0.92, "jump_Å": 2.7, "through": "1 Al, 3 Ti", "top_eV": 1.35}, {"from": "5 Ti", "site_eV": 0.26, "jump_Å": 2.7, "through": "1 Al, 2 Ti", "top_eV": 1.49}, {"from": "1 Al, 3 Ti", "site_eV": 1.11, "jump_Å": 0.6, "through": "2 Al, 3 Ti", "top_eV": 1.12}, {"from": "1 Al, 3 Ti", "site_eV": 1.02, "jump_Å": 0.4, "through": "1 Al, 2 Ti", "top_eV": 1.04}, {"from": "1 Al, 2 Ti", "site_eV": 1.06, "jump_Å": 0.1, "through": "1 Al, 2 Ti", "top_eV": 1.05}, {"from": "1 Al, 2 Ti", "site_eV": 1.0, "jump_Å": 2.3, "through": "2 Al, 1 Ti", "top_eV": 1.26}, {"from": "2 Al, 2 Ti", "site_eV": 1.18, "jump_Å": 0.2, "through": "2 Al, 2 Ti", "top_eV": 1.23}, {"from": "2 Al, 2 Ti", "site_eV": 1.22, "jump_Å": 1.1, "through": "1 Al, 3 Ti", "top_eV": 1.48}]}}}}, "doubts": ["Some of these results are doubtful; see the notes after them."], "notes_on_the_results": {"doubts": ["In cell 3, a site of the chain moved over 1 Å from all its sites when DFT relaxed it, so the chain may not join there as it does on the potential."]}, "run_times": ["r²SCAN relaxation of the glass alone, in VASP, 3 runs (100 atoms): 393 to 714 s each on 16 vCPUs (AMD EPYC, Intel Xeon).", "a map of the guest's sites and hops on the learned potential PET-MAD-S 1.6, 3 runs (101 atoms): 3,803 to 6,449 s each on 32 vCPUs (AMD EPYC, Intel Xeon).", "r²SCAN single points, relaxations and vibrations at the guest's sites, in VASP, 6 runs (101 atoms): 483 to 3,452 s each on 32 vCPUs (AMD EPYC, Intel Xeon).", "final r²SCAN single point without spin, in VASP, 9 runs (100 to 101 atoms): 831 to 2,618 s each on 32 vCPUs (AMD EPYC, Intel Xeon).", "final r²SCAN single point with spin, in VASP, 9 runs (100 to 101 atoms): 2,311 to 5,416 s each on 32 vCPUs (AMD EPYC, Intel Xeon).", "r²SCAN single points with and without spin, in VASP, 6 runs (101 atoms): 866 to 1,550 s each on 16 vCPUs (AMD EPYC, Intel Xeon).", "final PBEsol single point without spin, in VASP, 9 runs (100 to 101 atoms): 256 to 589 s each on 32 vCPUs (AMD EPYC, Intel Xeon).", "final RPBE single point without spin, in VASP, 9 runs (100 to 101 atoms): 295 to 984 s each on 32 vCPUs (AMD EPYC, Intel Xeon).", "r²SCAN relaxation of the glass with its guest taken out, in VASP, 6 runs (100 atoms): 700 to 2,033 s each on 16 vCPUs (AMD EPYC, Intel Xeon).", "r²SCAN single points, saddles and vibrations along the guest's chains of hops, in VASP, 3 runs (101 atoms): 9,053 to 10,085 s each on 32 vCPUs (AMD EPYC, Intel Xeon).", "the guest in the host's atoms' places, on the learned potential PET-MAD-S 1.6, 3 runs (101 atoms): 625 to 807 s each on 32 vCPUs (AMD EPYC, Intel Xeon).", "r²SCAN single points of the guest's gas or crystal, in VASP (2 atoms): 250 s on 16 vCPUs (Intel Xeon).", "PBEsol single points of the guest's gas or crystal, in VASP (2 atoms): 228 s on 16 vCPUs (AMD EPYC).", "RPBE single points of the guest's gas or crystal, in VASP (2 atoms): 241 s on 16 vCPUs (AMD EPYC)."]}